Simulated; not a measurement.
{"formula": "CsRbCl2F2", "space_group": "I4mm", "property": "relaxed structure and formation energy", "method": {"name": "r²SCAN", "program": "dft", "known_error": "On oxides and halides in our tests, it missed measured formation enthalpies by 0.07 eV per atom and volumes by 1% on average. Its competing phases and elements may have used any of our builds. Put on one zero, their energies agreed within 0.13 meV per atom in nine of ten, but about one magnetic run in fifty ended in another state."}, "notes": ["A learned potential took the relaxation's first steps, and DFT finished it. No distortion of lower symmetry was looked for, except any that an order of spins or orbitals brings, so the crystal may be unstable against one.", "The hull is built from a list of measured and predicted phases of these elements, in the same method. Most of those were relaxed by a learned potential and then loosely by DFT, which in a few left the potential's cell as it was.", "A label such as Cl1 counts that element's sites, in the structure's order.", "The formation energy is relative to bcc Cs, bcc Rb, Cl₂ molecules and F₂ molecules.", "Our list of phases has no other structure of this formula, so none was compared.", "The gap of a halide in r²SCAN is typically 25 to 35% too narrow, by our tests."], "values": {"formation_energy_eV_per_atom": -1.996, "energy_above_hull_meV_per_atom": 8, "cohesive_energy_eV_per_atom": 2.96, "band_gap_eV": 3.44, "gap_is_direct": false, "least_direct_gap_eV": 3.48, "density_g_per_cm3": 3.37, "volume_Å3_per_atom": 26.9, "magnetic_order": "none", "dimensions_of_bonding": 3, "is_polar": true, "nearest_neighbours_Å": {"Cl–Cl": 2.1, "Cl–F": 2.27, "Rb–F": 2.71, "Cs–F": 2.95}, "neighbours": {"Cs": "5 F (4 at 2.95 and 1 at 2.97 Å) and 4 Cl at 3.62 Å", "Rb": "5 F (1 at 2.71 and 4 at 2.92 Å) and 4 Cl at 3.58 Å", "Cl1": "1 Cl at 2.10 Å and 4 Cs at 3.62 Å", "Cl2": "1 Cl at 2.10 Å, 1 F at 2.27 Å (Cl–Cl–F 180°) and 4 Rb at 3.58 Å", "F1": "1 Cl at 2.61 Å, 1 Rb at 2.71 Å and 4 Cs at 2.95 Å", "F2": "1 Cl at 2.27 Å, 4 Rb at 2.92 Å and 1 Cs at 2.97 Å"}, "lowest_mixture_of_other_formulas": [{"formula": "CsClF", "space_group": "I4/mmm", "share_of_atoms": 0.5, "formation_energy_eV_per_atom": -2.007, "structure_is_by_analogy": true}, {"formula": "RbClF", "space_group": "I4/mmm", "share_of_atoms": 0.5, "formation_energy_eV_per_atom": -2.001, "structure_is_from": "OQMD"}], "energy_above_that_mixture_meV_per_atom": 8}, "structure": {"cell": {"a": 4.124, "c": 18.983}, "sites": [["Cs", "2a", 0, 0, 0], ["Rb", "2a", 0, 0, 0.333], ["Cl", "2a", 0, 0, 0.6133], ["Cl", "2a", 0, 0, 0.7239], ["F", "2a", 0, 0, 0.4758], ["F", "2a", 0, 0, 0.8436]], "relaxed_in": "r²SCAN", "before_relaxation": {"source": "a calculated one from the Open Quantum Materials Database", "space_group": "I4mm", "cell": {"a": 4.005, "c": 18.629}, "sites": [["Cs", "2a", 0, 0, 0], ["Rb", "2a", 0, 0, 0.3286], ["Cl", "2a", 0, 0, 0.609], ["Cl", "2a", 0, 0, 0.7215], ["F", "2a", 0, 0, 0.4736], ["F", "2a", 0, 0, 0.8429]]}}, "notes_on_the_results": {"notes": ["No moments survive from a start with parallel spins.", "The band gap is indirect, from the zone-boundary point k = (0.5, 0, 0.5) to the zone-boundary point k = (0, 0, 1). The least direct gap lies at the zone-boundary point k = (0, 0, 1). Here k is in the reciprocal axes of the conventional cell."]}, "run_times": {"relaxation_and_ground_state": ["The learned potential PET-MAD, first guess at the structure, which DFT may not use (6 atoms): 9 s on 4 vCPUs (Intel Xeon).", "r²SCAN single point, 2 runs (6 atoms): 4 s (243 k-points) and 5 s (64 k-points, spin-polarised) on 4 vCPUs (AMD EPYC).", "r²SCAN relaxation (6 atoms, 64 k-points, 8 steps): 7 s on 4 vCPUs (AMD EPYC).", "r²SCAN single point with band energies, 2 runs (6 atoms, 64 k-points): 4 s (bands at 24 k-points) and 6 s (bands at 56 k-points) on 4 vCPUs (AMD EPYC).", "Together these used 2.3 vCPU-minutes."]}}